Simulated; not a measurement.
{"formula": "SmCd", "space_group": "Pm-3m", "property": "optical response and colour of a metal", "method": {"name": "r²SCAN", "program": "our DFT code", "known_error": "In our tests on 21 metals, its reflectance near 633 nm missed the measured one by 4 percentage points in the median, but by 19 to 28 in copper, TiN and AuAl₂, and in an earlier test by 38 in VN."}, "notes": ["The spectrum is that of independent particles, without local fields or spin–orbit coupling. The free electrons' damping isn't calculated, but taken as 0.1 eV. The transitions between bands are smeared by 0.1 eV, and their lifetimes, which would smooth peaks and dips, are left out.", "A reflectance is a flat surface's at normal incidence, and the colour is that of its mirror reflection in daylight. They and ε are means over polarisations. The film is free-standing and has that mean ε, and the sunlight is AM1.5G. The sphere is far smaller than the wavelength, and a value for a range is a mean over photon energy. The dip is the lowest clear local minimum from 390 to 750 nm, and its place is only rough.", "These are the figures of the magnetic order that is given, and can change much with that order. The plasma energy and colour can be far off if the moments are false. The 4f electrons of Sm are held in the core, so every transition from or to them is missing.", "The lowest plasmon is taken as the first energy at which ε₁ rises through zero with an ε₂ under 2, or under 5 if that zero is sharp. The strongest peak of energy loss can lie far higher. Over 8 eV ε₁ often grazes zero, so the plasmon can be many eV wide, and another zero could have counted. Its energy hasn't been tested against measurement.", "The remaining notes are on the crystal's structure and ground state.", "Sm is calculated as trivalent, with its 4f electrons held in the core, so their moment and levels are left out. Its PAW file is pslibrary's, regenerated with an added f projector that was set by agreement with VASP."], "caution": "The crystal's structure or ground state is in some doubt; see the notes after the results.", "structure": {"cell": {"a": 3.792}, "sites": [["Sm", "1a", 0, 0, 0], ["Cd", "1b", 0.5, 0.5, 0.5]], "relaxed_in": "r²SCAN", "starting_structure": "a measured one from the Crystallography Open Database"}, "values": {"unscreened_plasma_energy_of_free_electrons_eV": 3.91, "lowest_plasmon_eV": 8.84, "interband_onset_eV": null, "reflectance_percent": {"450 nm": 46, "550 nm": 50, "633 nm": 52, "650 nm": 53}, "permittivity_at_633_nm": {"ε1": -0.84, "ε2": 17}, "dip_in_reflectance": {"wavelength_nm": 430, "reflectance_percent": 44}, "interband_ε2": {"0.5 eV": 25, "0.75 eV": 22, "1 eV": 24, "1.25 eV": 27, "1.5 eV": 19, "2 eV": 16, "3 eV": 13, "5 eV": 4.4}, "plasmonic_quality_−ε1/ε2_at_633_nm": 0.05, "colour_CIELAB": {"L*": 76, "a*": -1, "b*": 4, "C*": 4}, "sunlight_absorbed_by_an_opaque_piece_percent": 46, "daylight_through_a_10_nm_film_percent": 29, "absorption_of_a_small_sphere_in_water_um2_per_um3": {"400 to 700 nm": 18, "700 to 1350 nm": 6.1}, "mean_interband_ε2_from_800_to_2500_nm": 24}, "ground_state": {"method": "r²SCAN", "program": "our DFT code", "energy_above_hull_meV_per_atom": 0, "magnetic_order_without_4f_moments": "ferromagnetic"}, "notes_on_the_results": {"notes": ["The mean ε₁ first rises through zero at 0.82 eV, but with an ε₂ of 25 that is too damped to count as a plasmon. The lowest zero that is sharp, or has little loss, is the plasmon at 8.84 eV.", "Up to 8 eV, the mean ε₂ of the transitions between bands has local peaks of 28 at 1.2 eV and 7.4 at 6.3 eV. It is already over 1 at 0.3 eV, the lowest energy that is looked at, so no onset is given. A clear window, in which it stays under 1 just above the plasmon, is looked for only where the plasmon lies under 5 eV.", "Between 0.5 and 5 eV, a small sphere of it in water absorbs with its most prominent peak at 4.72 eV, where its cross-section for each volume is 122 μm² per μm³ and ε is −2.7 + 4.0i. The sphere's plasmon needs ε₁ near −3.5 and a small ε₂.", "The remaining notes are on the crystal's structure and ground state.", "An estimate puts this formula's other structure higher. It rests on a stored DFT result in VASP's r²SCAN, shifted by a fit to the scale of our DFT code's r²SCAN. Only the shift depends on a structure that a learned potential relaxed.", "DFT often gives a metal weak moments, outside its 4f shells, that the real one lacks, so this one's may not be real."]}, "run_times": {"this_property": ["Our DFT code, r²SCAN single point with independent-particle optics (2 atoms, 4,000 k-points, 21 empty bands, spin-polarised): 69 s on 4 vCPUs (AMD EPYC)."]}}